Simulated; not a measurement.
{"material": "amorphous SiO₂/largely crystalline HfO₂ with an oxide layer of Eu, at 3.6×10¹⁴ cations/cm²", "family": "thinner and thicker dipole layers between amorphous silica and largely crystalline hafnia", "design": {"dopant": "Eu", "codopant": null, "share": 50, "cations": 4}, "added_cations_1e14_per_cm2": {"Eu": 3.63}, "method": "Learned potentials made this structure. NEP89 quenched the two films, and PET-MAD relaxed them, and then, with every mass set to 25 u, melted the middle of the stack at 5000 K, held it at 3200 K for 4.5 ps, cooled it to 1400 K in 9 ps and then to 100 K, and relaxed it. r²SCAN in VASP at 420 eV (PAW, Γ point, dipole correction) then relaxed it for up to 12 steps, towards 0.12 eV/Å. Atoms tagged 0 stayed where the potentials put them, and those tagged 2 moved as one body. A threshold shift is the vacuum step of a blank, which is the same stack with a layer of HfO₂, less this stack's. The learned potential is poor for open 4f shells, so it melted Y in place of Eu, and only the DFT relaxation tells the two apart. There Eu is trivalent, with its 4f electrons held in the core, so their levels are left out of the gap. Our DFT code has no PAW file of Eu, Gd or Yb with 4f in the core, so VASP calculated these cells. The undoped ones are our DFT code's. The blank's layer has as many cations as this one. What HSE06 adds to the blank is taken from a blank with eight. No cell was tested for whether bonds still join the silica to the hafnia.", "check_against_measurements": "At this dose the method failed its check. With La, Al and Y, mean shifts from the blank were 0.165 V off, where predicting no shift gives 0.166, though the three came out in the measured order. From the stack with no layer, which wasn't the check's zero, they were 0.05 V off. The measured values were interpolated or scaled from other doses, and the other elements and quantities are unchecked at this one. No measured shift was compared for Eu.", "limits": "There is no silicon channel, gate metal or fixed charge, and the layer was put at the interface by hand. The potentials have no explicit long-range electrostatics. PET-MAD's energies favour large dipoles more than r²SCAN's do, so it probably exaggerates differences between layers. The slab's free faces can set its gap. The melt's height is fixed by an assumed volume for each oxide, which the added thickness mostly repeats.", "note": "This is one small glass. Its step scatters from glass to glass by 0.6 to 1.2 V, depending on the layer, so only the mean of many is a prediction. A state's shares are of its weight inside VASP's PAW spheres, and another division would give other shares.", "zero_of_the_shifts": "The blank only adds HfO₂ to HfO₂, which should shift nothing, yet its vacuum step lies 0.21 ± 0.05 V from that of the stack with no layer, for an unknown cause. So the zero of these shifts is unsure by about that much, and those from the blank were mostly more negative than the measured ones.", "threshold_shift_of_all_cells_V": {"mean": -0.26, "standard_error": 0.078, "cells": 127, "mean_from_the_stack_with_no_layer": -0.049}, "r2SCAN": {"vacuum_step_hafnia_less_silica_eV": -0.595, "slab_gap_eV": 4.092, "highest_filled_state_shares": {"O": 0.91, "Si": 0.0, "Hf": 0.08, "Eu": 0.01}, "lowest_empty_state_shares": {"O": 0.15, "Si": 0.0, "Hf": 0.81, "Eu": 0.03}, "threshold_shift_V": -1.722, "largest_force_left_eV_per_angstrom": 0.11, "dopants": {"Eu": {"effective_coordination_number": 5.11, "oxygen_bond_angstrom": 2.335, "share_of_its_oxygens_on_Si": 0.45, "share_of_its_oxygens_on_Hf": 0.7}}, "Si_O_Si_bridges": 43, "oxygens_on_one_Si": 10, "O_O_bonds": 0}, "structure_from_the_learned_potentials": {"cell_angstrom": [10.5, 10.5, 28.0], "elements": "O O Si O Si O O O O O Si Si O O O O O O O Si O O Si O O O O O Si O O O O Si O Si O Si O O Si O O O Si O O O Si O Si Si Si Si Si O O O O O O O O O Si Si Si Si O Si O Si Hf O O O Hf Hf O O O O O O Hf Hf O O O O O O O O O O O O O O O Hf Hf O O Hf Hf O O Hf Hf O O O Hf O O Hf Hf Hf O Hf O O O O O Hf O O Hf Hf O Hf O O O O Hf Hf O O Hf Hf O O O O Eu Eu Eu Eu O O", "tags": "0001001101111000001110110011010100000101011001001011111111001111100000001122122121212221211112212222221121111222212211221121211222112111121211121111111111", "positions_angstrom": [[3.497, 2.172, 6.39], [4.709, 10.22, 8.717], [0.591, 2.062, 8.752], [7.534, 2.546, 9.698], [2.102, 1.363, 6.4], [1.678, 7.81, 5.292], [0.879, 1.951, 10.375], [1.898, 2.782, 12.927], [9.574, 1.588, 8.408], [8.881, 0.03, 10.25], [7.007, 4.099, 9.879], [0.179, 5.396, 11.983], [5.856, 3.95, 10.965], [1.025, 2.388, 5.734], [9.637, 4.157, 6.483], [4.038, 8.484, 5.944], [7.383, 0.137, 8.359], [5.687, 0.768, 6.55], [3.631, 9.992, 12.572], [4.846, 3.13, 11.924], [10.348, 6.148, 10.574], [10.448, 8.305, 9.025], [4.771, 1.087, 9.803], [8.102, 5.14, 10.411], [1.365, 6.654, 7.672], [8.922, 6.267, 8.103], [8.371, 7.838, 10.225], [2.353, 7.935, 9.977], [2.509, 8.99, 6.05], [10.487, 8.969, 11.572], [2.26, 10.498, 5.525], [4.036, 2.066, 10.942], [4.19, 7.248, 8.321], [8.236, 1.189, 9.227], [9.948, 6.637, 5.757], [6.011, 10.142, 7.691], [7.526, 5.428, 6.063], [3.915, 7.394, 9.87], [5.747, 3.474, 6.465], [4.501, 8.752, 14.987], [4.978, 2.168, 7.004], [6.055, 6.666, 14.309], [10.012, 5.849, 13.37], [4.911, 2.234, 8.647], [9.001, 5.64, 6.612], [1.814, 8.947, 14.426], [5.216, 6.1, 6.425], [1.629, 1.094, 7.948], [0.587, 2.356, 11.98], [0.963, 3.523, 8.112], [3.403, 5.736, 12.138], [8.943, 6.375, 9.745], [5.038, 9.611, 11.781], [1.773, 2.919, 14.59], [5.115, 7.844, 13.837], [3.913, 5.972, 10.611], [1.812, 1.301, 15.007], [10.255, 1.29, 12.844], [6.573, 4.87, 8.518], [2.074, 9.091, 7.603], [4.756, 8.453, 10.679], [5.722, 0.321, 10.933], [10.407, 3.832, 11.766], [2.654, 3.955, 15.419], [9.53, 9.019, 10.288], [6.244, 4.941, 6.91], [4.938, 7.596, 6.952], [1.471, 7.997, 8.598], [6.199, 8.6, 7.225], [1.042, 6.544, 6.074], [1.518, 5.007, 5.79], [0.704, 3.779, 6.509], [9.928, 9.624, 18.278], [4.613, 4.969, 19.024], [6.324, 6.419, 20.893], [9.824, 3.896, 20.703], [6.391, 4.058, 18.639], [8.074, 5.303, 21.185], [8.07, 9.182, 22.639], [6.494, 9.97, 17.2], [6.324, 3.894, 20.701], [9.635, 1.086, 17.38], [2.824, 6.418, 20.894], [10.31, 9.379, 16.25], [4.573, 5.304, 21.185], [1.072, 0.056, 21.171], [8.077, 6.744, 22.705], [4.558, 1.391, 15.629], [9.823, 1.175, 20.885], [5.679, 2.156, 18.028], [7.656, 1.635, 15.58], [9.687, 4.309, 17.159], [2.932, 7.41, 17.365], [4.571, 9.183, 22.643], [4.574, 6.743, 22.708], [0.896, 5.163, 18.952], [6.321, 9.147, 20.689], [4.572, 3.93, 22.654], [9.824, 6.421, 20.883], [4.572, 1.488, 22.7], [9.824, 9.15, 20.687], [6.324, 7.893, 22.275], [1.322, 7.99, 16.167], [4.306, 10.261, 18.993], [2.824, 9.144, 20.689], [3.358, 10.381, 14.83], [6.23, 2.867, 15.057], [2.547, 2.657, 17.973], [5.619, 2.51, 13.198], [1.072, 5.304, 21.184], [9.824, 7.891, 22.27], [1.074, 3.93, 22.656], [1.073, 1.487, 22.702], [0.143, 3.173, 14.89], [2.824, 7.893, 22.276], [2.823, 1.17, 20.883], [2.83, 10.076, 16.83], [9.615, 4.929, 15.162], [9.824, 2.637, 22.283], [6.323, 2.636, 22.281], [8.11, 10.362, 19.101], [7.516, 1.17, 17.6], [8.072, 3.929, 22.657], [8.607, 7.98, 18.415], [2.822, 3.894, 20.7], [0.687, 7.971, 18.251], [1.78, 5.944, 12.195], [4.572, 0.054, 21.169], [1.069, 6.742, 22.705], [6.323, 1.171, 20.887], [3.891, 1.31, 17.605], [9.732, 6.185, 18.089], [8.073, 1.488, 22.703], [2.688, 8.991, 18.61], [1.175, 10.385, 19.052], [8.008, 5.363, 19.02], [8.613, 6.441, 16.254], [1.072, 9.182, 22.642], [6.713, 6.059, 16.024], [8.073, 0.057, 21.17], [0.616, 6.196, 16.102], [3.94, 4.321, 12.59], [6.729, 8.64, 18.561], [2.823, 2.636, 22.279], [5.964, 8.853, 12.857], [5.829, 4.308, 16.581], [3.849, 7.071, 13.004], [6.032, 7.115, 17.534], [10.25, 2.924, 18.648], [1.815, 8.475, 12.342], [10.045, 0.924, 15.029], [2.781, 4.851, 17.664], [8.024, 2.735, 18.756], [7.659, 4.351, 14.825]]}, "structure_after_r2SCAN": {"cell_angstrom": [10.5, 10.5, 28.0], "elements": "O O Si O Si O O O O O Si Si O O O O O O O Si O O Si O O O O O Si O O O O Si O Si O Si O O Si O O O Si O O O Si O Si Si Si Si Si O O O O O O O O O Si Si Si Si O Si O Si Hf O O O Hf Hf O O O O O O Hf Hf O O O O O O O O O O O O O O O Hf Hf O O Hf Hf O O Hf Hf O O O Hf O O Hf Hf Hf O Hf O O O O O Hf O O Hf Hf O Hf O O O O Hf Hf O O Hf Hf O O O O Eu Eu Eu Eu O O", "tags": "0001001101111000001110110011010100000101011001001011111111001111100000001122122121212221211112212222221121111222212211221121211222112111121211121111111111", "positions_angstrom": [[3.497, 2.172, 6.39], [4.709, 10.22, 8.717], [0.591, 2.062, 8.752], [7.528, 2.542, 9.683], [2.102, 1.363, 6.4], [1.678, 7.81, 5.292], [0.929, 1.836, 10.322], [1.887, 2.59, 12.822], [9.574, 1.588, 8.408], [8.865, 0.014, 10.232], [6.98, 4.078, 9.882], [0.171, 5.275, 11.926], [5.824, 3.882, 10.954], [1.025, 2.388, 5.734], [9.637, 4.157, 6.483], [4.038, 8.484, 5.944], [7.383, 0.137, 8.359], [5.687, 0.768, 6.55], [3.651, 9.854, 12.538], [4.814, 3.029, 11.894], [10.336, 6.11, 10.557], [10.448, 8.305, 9.025], [4.775, 1.053, 9.79], [8.078, 5.119, 10.414], [1.365, 6.654, 7.672], [8.922, 6.267, 8.103], [8.341, 7.813, 10.192], [2.366, 7.884, 9.955], [2.509, 8.99, 6.05], [10.38, 8.914, 11.603], [2.26, 10.498, 5.525], [3.994, 1.988, 10.905], [4.19, 7.248, 8.321], [8.236, 1.189, 9.227], [9.948, 6.637, 5.757], [6.011, 10.142, 7.691], [7.526, 5.428, 6.063], [3.922, 7.317, 9.864], [5.747, 3.474, 6.465], [4.553, 8.51, 14.923], [4.978, 2.168, 7.004], [6.147, 6.463, 14.158], [9.982, 5.636, 13.318], [4.911, 2.234, 8.647], [9.001, 5.64, 6.612], [1.833, 8.645, 14.367], [5.216, 6.1, 6.425], [1.629, 1.094, 7.948], [0.568, 2.233, 11.892], [0.963, 3.523, 8.112], [3.396, 5.613, 12.085], [8.923, 6.349, 9.745], [5.069, 9.518, 11.752], [1.771, 2.587, 14.479], [5.192, 7.657, 13.752], [3.883, 5.871, 10.55], [1.79, 0.951, 14.79], [10.173, 1.178, 12.681], [6.573, 4.87, 8.518], [2.074, 9.091, 7.603], [4.795, 8.368, 10.638], [5.72, 0.264, 10.923], [10.435, 3.722, 11.614], [2.718, 3.564, 15.305], [9.489, 8.999, 10.278], [6.244, 4.941, 6.91], [4.938, 7.596, 6.952], [1.471, 7.997, 8.598], [6.199, 8.6, 7.225], [1.042, 6.544, 6.074], [1.518, 5.007, 5.79], [0.704, 3.779, 6.509], [9.902, 9.191, 18.092], [4.64, 4.559, 18.864], [6.322, 5.968, 20.696], [9.822, 3.444, 20.506], [6.407, 3.645, 18.462], [8.072, 4.852, 20.988], [8.068, 8.731, 22.442], [6.5, 9.584, 17.019], [6.322, 3.443, 20.504], [9.619, 0.642, 17.186], [2.822, 5.967, 20.698], [10.268, 8.931, 16.083], [4.571, 4.853, 20.988], [1.07, -0.395, 20.974], [8.075, 6.292, 22.508], [4.538, 1.088, 15.501], [9.821, 0.724, 20.688], [5.701, 1.784, 17.806], [7.639, 1.283, 15.422], [9.681, 3.937, 17.01], [2.924, 7.086, 17.164], [4.569, 8.732, 22.446], [4.572, 6.292, 22.511], [0.888, 4.768, 18.793], [6.319, 8.695, 20.492], [4.57, 3.478, 22.457], [9.822, 5.97, 20.686], [4.57, 1.036, 22.503], [9.822, 8.698, 20.49], [6.322, 7.442, 22.078], [1.28, 7.56, 16.014], [4.313, 9.872, 18.827], [2.822, 8.693, 20.492], [3.362, 10.085, 14.751], [6.205, 2.531, 14.982], [2.502, 2.241, 17.816], [5.582, 2.341, 13.122], [1.071, 4.852, 20.987], [9.822, 7.44, 22.073], [1.072, 3.479, 22.459], [1.071, 1.036, 22.505], [0.16, 2.849, 14.798], [2.822, 7.441, 22.079], [2.821, 0.719, 20.686], [2.842, 9.796, 16.715], [9.612, 4.571, 15.048], [9.822, 2.186, 22.086], [6.321, 2.185, 22.084], [8.103, 9.952, 18.917], [7.532, 0.773, 17.43], [8.07, 3.478, 22.46], [8.588, 7.575, 18.251], [2.82, 3.443, 20.503], [0.674, 7.56, 18.059], [1.772, 5.817, 12.151], [4.57, -0.397, 20.972], [1.067, 6.291, 22.508], [6.321, 0.72, 20.69], [3.896, 0.958, 17.489], [9.699, 5.769, 17.982], [8.071, 1.036, 22.506], [2.678, 8.638, 18.424], [1.144, 9.968, 18.869], [7.999, 4.952, 18.852], [8.638, 6.066, 16.133], [1.07, 8.731, 22.445], [6.746, 5.7, 15.834], [8.071, -0.394, 20.973], [0.68, 5.748, 15.912], [3.9, 4.198, 12.559], [6.72, 8.25, 18.368], [2.821, 2.185, 22.082], [6.008, 8.733, 12.8], [5.804, 3.985, 16.423], [3.904, 6.925, 12.924], [6.045, 6.732, 17.338], [10.36, 2.468, 18.461], [1.775, 8.327, 12.254], [9.966, 0.519, 14.833], [2.798, 4.508, 17.479], [8.033, 2.339, 18.547], [7.653, 4.009, 14.7]]}, "run_times": ["melt and quench of 2 cells with the learned potential PET-MAD, 64 runs (154 atoms): 1,886 to 5,614 s each on 4 vCPUs (AMD EPYC, Intel Xeon).", "r²SCAN relaxation in VASP, 127 runs (154 atoms): 874 to 3,984 s each on 16 vCPUs (AMD EPYC, Intel Xeon).", "HSE06 single point in VASP, 4 runs (154 atoms): 1,485 to 1,872 s each on 16 vCPUs (AMD EPYC, Intel Xeon)."]}